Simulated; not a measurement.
{"formula": "Ba2MgThSe5", "space_group": "Cmc2_1", "property": "relaxed structure and formation energy", "method": {"name": "r²SCAN+rVV10", "program": "our DFT code"}, "notes": ["A learned potential took the relaxation's first steps, and DFT finished it. No distortion of lower symmetry was looked for, except any that an order of spins or orbitals brings, so the crystal may be unstable against one.", "The values with spin–orbit coupling rest on a further run, with no atom moved. All the others leave it out. In our tests on ThN and ThTe, the coupling raised the formation energy by 0.01 eV per atom in our DFT code, but by 0.06 and 0.03 in VASP.", "The hull is built from a list of measured and predicted phases of these elements, in the same method. Most of those were relaxed by a learned potential and then loosely by DFT, which in a few left the potential's cell as it was.", "In our tests the cohesive energies of Th to Cm missed by up to 1 eV per atom.", "A label such as Ba1 counts that element's sites, in the structure's order.", "The formation energy is relative to bcc Ba, hcp Mg, fcc Th and trigonal Se.", "Our list of phases has no other structure of this formula, so none was compared.", "Thorium has no stable isotope, so this crystal is radioactive.", "The gap in r²SCAN+rVV10 is typically 20 to 30% too narrow, by our tests."], "caution": "Some of these results are doubtful; see the notes after them.", "structure": {"cell": {"a": 4.381, "b": 18.403, "c": 13.399}, "sites": [["Ba", "4a", 0, 0.1077, 0], ["Ba", "4a", 0, 0.1266, 0.3884], ["Mg", "4a", 0, 0.4862, 0.2267], ["Th", "4a", 0, 0.2093, 0.6837], ["Se", "4a", 0, 0.0538, 0.6422], ["Se", "4a", 0, 0.2858, 0.0394], ["Se", "4a", 0, 0.3059, 0.3259], ["Se", "4a", 0, 0.3664, 0.69], ["Se", "4a", 0, 0.4978, 0.9129]], "relaxed_in": "r²SCAN+rVV10", "before_relaxation": {"source": "a calculated one from the Alexandria database", "space_group": "Cmc2_1", "cell": {"a": 4.43, "b": 18.809, "c": 13.577}, "sites": [["Ba", "4a", 0, 0.1055, 0], ["Ba", "4a", 0, 0.1245, 0.3692], ["Mg", "4a", 0, 0.4509, 0.236], ["Th", "4a", 0, 0.2095, 0.6657], ["Se", "4a", 0, 0.055, 0.6354], ["Se", "4a", 0, 0.2855, 0.0233], ["Se", "4a", 0, 0.3099, 0.308], ["Se", "4a", 0, 0.361, 0.6807], ["Se", "4a", 0, 0.4974, 0.907]]}}, "values": {"formation_energy_eV_per_atom": -2.086, "energy_above_hull_meV_per_atom": 20, "cohesive_energy_eV_per_atom": 4.99, "band_gap_eV": 1.85, "gap_is_direct": false, "least_direct_gap_eV": 1.91, "density_g_per_cm3": 5.69, "volume_Å3_per_atom": 30.01, "magnetic_order": "none", "formation_energy_with_spin_orbit_eV_per_atom": -2.085, "band_gap_with_spin_orbit_eV": 1.79, "least_direct_gap_with_spin_orbit_eV": 1.87, "dimensions_of_bonding": 3, "is_polar": true, "nearest_neighbours_Å": {"Mg–Se": 2.51, "Th–Se": 2.89, "Ba–Se": 3.19}, "neighbours": {"Ba1 and Ba2": "8 Se at 3.19 to 3.66 Å", "Mg": "4 Se (1 at 2.51, 2 at 2.57 and 1 at 2.76 Å) [MgSe₄, with angles of 94, 102, 117 and 118°]", "Th": "6 Se (1 at 2.89 and 5 at 2.92 Å) [ThSe₆ octahedron, angles 83 to 97°]", "Se1": "2 Mg at 2.57 Å (117° apart), 1 Th at 2.92 Å and 2 Ba at 3.53 and 3.66 Å", "Se2 and Se3": "2 Th at 2.92 Å (97° apart) and 3 Ba at 3.32 to 3.57 Å", "Se4": "1 Mg at 2.76 Å, 1 Th at 2.89 Å and 4 Ba (2 at 3.39 and 2 at 3.45 Å)", "Se5": "1 Mg at 2.51 Å and 4 Ba (2 at 3.19 and 2 at 3.20 Å)"}, "lowest_mixture_of_other_formulas": [{"formula": "Ba2MgSe3", "space_group": "Pnma", "share_of_atoms": 0.5, "formation_energy_eV_per_atom": -2.096, "structure_is_by_analogy": true}, {"formula": "BaTh2Se5", "space_group": "P2_1/c", "share_of_atoms": 0.444, "formation_energy_eV_per_atom": -2.195, "structure_is_by_analogy": true}, {"formula": "MgSe", "space_group": "Fm-3m", "share_of_atoms": 0.056, "formation_energy_eV_per_atom": -1.473, "structure_is_from": "the Materials Project"}], "energy_above_that_mixture_meV_per_atom": 20}, "notes_on_the_results": {"notes": ["The crystal's relaxation moved far from the starting structure.", "Through its 8 Se, Ba1 shares faces with 3 Ba, edges with 3 Ba, 2 Mg and 3 Th, and corners with 4 Ba, 2 Mg and 3 Th. Through its 8 Se, Ba2 shares faces with 3 Ba and 1 Th, edges with 3 Ba, 2 Mg and 2 Th, and corners with 4 Ba, 2 Mg and 2 Th. Through its 4 Se, Mg shares edges with 4 Ba, and corners with 4 Ba, 2 Mg (Mg–Se–Mg 117°) and 3 Th. Through its 6 Se, Th shares a face with 1 Ba, edges with 5 Ba and 2 Th, and corners with 5 Ba and 3 Mg.", "No moments survive from a start with parallel spins.", "The band gap is indirect, from Γ to the zone-boundary point k = (0, 1, 0). The least direct gap lies at the zone-boundary point k = (0, 1, 0). Here k is in the reciprocal axes of the conventional cell."], "on_the_method": {"known_error": "On compounds with a large volume per atom in our tests, it missed measured formation enthalpies by 0.06 eV per atom and volumes by 1.7% on average. Its competing phases and elements may have used any of our builds. Put on one zero, their energies agreed within 0.13 meV per atom in nine of ten, but about one magnetic run in fifty ended in another state."}}, "run_times": {"relaxation_and_ground_state": ["The learned potential PET-MAD, first guess at the structure, which DFT may not use (18 atoms): 18 s on 4 vCPUs (Intel Xeon).", "Our DFT code, r²SCAN+rVV10 single point, 2 runs (18 atoms, 20 k-points): 27 s and 52 s (spin-polarised) on 4 vCPUs (Intel Xeon).", "Our DFT code, r²SCAN+rVV10 single point (18 atoms, 80 k-points): 26 s on 16 vCPUs (Intel Xeon).", "Our DFT code, r²SCAN+rVV10 relaxation (18 atoms, 20 k-points, 10 steps): 20 s on 16 vCPUs (Intel Xeon).", "Our DFT code, r²SCAN+rVV10 single point with band energies (18 atoms, 20 k-points, bands at 54 k-points): 27 s on 16 vCPUs (Intel Xeon).", "Our DFT code, r²SCAN+rVV10 single point with band energies (18 atoms, 20 k-points, bands at 10 k-points): 33 s on 4 vCPUs (Intel Xeon).", "Our DFT code, r²SCAN+rVV10+SOC single point with band energies (18 atoms, 20 k-points, bands at 9 k-points): 42 s on 16 vCPUs (Intel Xeon).", "Together these used 39 vCPU-minutes."]}}